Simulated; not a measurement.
{"formula": "MgPt6In", "space_group": "P4/mmm", "property": "orbital make-up of the electronic states", "method": {"name": "r²SCAN, with Löwdin's projections of the states", "program": "our DFT code", "known_error": "In our tests on 61 crystals, our DFT code and VASP agreed within 0.05 eV on a centre and 1 point on a share nine times in ten, but another choice of orbitals often changes a share by 10 to 60% of itself, and typically moves a centre by 0.1 eV, or by 0.3 for an early metal's d and 0.7 for a metal's p."}, "notes": ["Our DFT code projects the states on free atoms' orbitals, made orthogonal by Löwdin's method, and our own script averages over energy, so counts and shares are approximate.", "A shell's centre is the mean energy of the middle 80% of its filled states, over all its element's atoms, and its marks are the means around their 10% and 90% points. Its count includes its share of the bonds, so a formally empty shell has one too.", "Energies are from the Fermi level, and states are counted down to −12 eV, or −17 for In 5s and In 5p. A shell may have gaps between its marks, so its centre is a mean and needn't be a level. Weight in a distant band can pull a mark far out, and the centre too.", "Densities of states are of both spins, and are converged to about 5%, except beside narrow peaks and in dips. Those at the Fermi level are averaged over about 0.1 eV, so beside a steep edge they take in its tail.", "The rest of the states lies in shells that aren't named, such as most elements' outer s, or in no orbital, as between the atoms. Most metals' empty p shells aren't projected on, so their neighbours' counts and shares take in part of that weight.", "These states are calculated without spin–orbit coupling, which would split In 5p and Pt 5d."], "structure": {"cell": {"a": 3.966, "c": 7.967}, "sites": [["Mg", "1a", 0, 0, 0], ["Pt", "1c", 0.5, 0.5, 0], ["Pt", "1d", 0.5, 0.5, 0.5], ["Pt", "4i", 0, 0.5, 0.2433], ["In", "1b", 0, 0, 0.5]], "relaxed_in": "r²SCAN", "starting_structure": "a calculated one from the Alexandria database"}, "values": {"filled_shells": {"Pt 5d": {"electrons_per_atom": 9.0, "centre_eV": -3.21, "lower_mark_eV": -5.5, "upper_mark_eV": -1.0}, "In 5s": {"electrons_per_atom": 1.2, "centre_eV": -6.23, "lower_mark_eV": -9.3, "upper_mark_eV": -0.4}, "In 5p": {"electrons_per_atom": 2.1, "centre_eV": -4.73, "lower_mark_eV": -7.7, "upper_mark_eV": -1.4}}, "states_at_the_fermi_level_per_eV_per_atom": 0.78, "mean_states_per_eV_per_atom_in_ranges_from_the_fermi_level": {"−1.5 to 0 eV": 0.92, "−0.3 to 0 eV": 0.78, "0 to 0.3 eV": 0.71, "0 to 1.5 eV": 0.29}, "shares_at_the_fermi_level_percent": {"Pt 5d": 84, "In 5s": 3, "In 5p": 2, "the rest": 12}, "states_at_the_fermi_level_per_eV_per_atom_of_its_element": {"Pt 5d": 0.86, "In 5s": 0.17, "In 5p": 0.11}}, "ground_state": {"method": "r²SCAN", "program": "our DFT code", "energy_above_hull_meV_per_atom": 2, "magnetic_order": "none"}, "notes_on_the_results": {"notes": ["Within 1.5 eV of the Fermi level the density of states, per eV and atom and averaged over about 0.1 eV, is highest (1.71) at the lower end of that range. Within 1.5 eV of the Fermi level it is lowest (0.085) at +1.15 eV."]}, "run_times": {"this_property": ["Our DFT code, r²SCAN single point with density of states (8 atoms, 405 k-points, 2,601-point k-mesh for the density of states): 12 s on 16 vCPUs (AMD EPYC)."]}}